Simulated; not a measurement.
{"formula": "MgBe2Se3", "space_group": "Cc", "property": "Raman spectrum", "method": {"name": "harmonic modes at Γ, from force constants, Born charges and Raman tensors by perturbation theory in r²SCAN, with Placzek's formula for a powder's areas at 532 nm and 300 K, off resonance", "program": "The DFT code, with our own scripts for the modes, their symmetries and their areas", "known_error": "In our tests on 40 insulators, half of 110 measured Raman lines were met within 1.4%, and nine in ten within 7%; the line of largest area was the one that is measured strongest in 8 of 10 crystals (whose spectra we took from memory), and no efficiency was set against a measured one."}, "notes": ["Strongest means of largest area. Widths aren't calculated, and a narrow line may stand taller.", "Only a few kinds of bond are examined in naming a mode's motion, so it may also stretch others.", "The remaining notes are on the crystal's structure and ground state.", "The gap in r²SCAN is typically 20 to 30% too narrow, by our tests."], "structure": {"cell": {"a": 6.624, "b": 11.589, "c": 6.565, "beta": 108.44}, "sites": [["Mg", "4a", 0, 0.0877, 0], ["Be", "4a", 0.0024, 0.4167, 0.9946], ["Be", "4a", 0.4961, 0.2431, 0.9937], ["Se", "4a", 0.3549, 0.3986, 0.0964], ["Se", "4a", 0.3594, 0.2315, 0.6274], ["Se", "4a", 0.4054, 0.0803, 0.1305]], "relaxed_in": "r²SCAN", "starting_structure": "a calculated one from the Alexandria database"}, "values": {"lines_allowed_by_symmetry": 33, "strongest_line_cm-1": 181, "strongest_line_percent_of_area": 25, "strongest_line_efficiency_1e-9_per_cm_per_sr": 70, "total_efficiency_1e-9_per_cm_per_sr": 280, "lines": [{"frequency_cm-1": 81, "symmetry": "A″", "area_percent_of_strongest": "<1", "kinetic_energy_and_motion": "Se 82%"}, {"frequency_cm-1": 84, "symmetry": "A′", "area_percent_of_strongest": 4, "kinetic_energy_and_motion": "Se 83%"}, {"frequency_cm-1": 101, "symmetry": "A″", "area_percent_of_strongest": 2, "kinetic_energy_and_motion": "Se 83%"}, {"frequency_cm-1": 108, "symmetry": "A′", "area_percent_of_strongest": 9, "kinetic_energy_and_motion": "Se 84%"}, {"frequency_cm-1": 125, "symmetry": "A″", "area_percent_of_strongest": 2, "kinetic_energy_and_motion": "Se 89%"}, {"frequency_cm-1": 129, "symmetry": "A′", "area_percent_of_strongest": 6, "kinetic_energy_and_motion": "Se 86%"}, {"frequency_cm-1": 148, "symmetry": "A″", "area_percent_of_strongest": 3, "kinetic_energy_and_motion": "Se 86%"}, {"frequency_cm-1": 149, "symmetry": "A′", "area_percent_of_strongest": 32, "kinetic_energy_and_motion": "Se 88%"}, {"frequency_cm-1": 162, "symmetry": "A′", "area_percent_of_strongest": 3, "kinetic_energy_and_motion": "Se 90%"}, {"frequency_cm-1": 166, "symmetry": "A″", "area_percent_of_strongest": 2, "kinetic_energy_and_motion": "Se 90%"}, {"frequency_cm-1": 175, "symmetry": "A″", "area_percent_of_strongest": 1, "kinetic_energy_and_motion": "Se 98%"}, {"frequency_cm-1": 181, "symmetry": "A′", "area_percent_of_strongest": 100, "kinetic_energy_and_motion": "Se 97%"}, {"frequency_cm-1": 191, "symmetry": "A″", "area_percent_of_strongest": "<1", "kinetic_energy_and_motion": "Se 99%"}, {"frequency_cm-1": 195, "symmetry": "A′", "area_percent_of_strongest": "<1", "kinetic_energy_and_motion": "Se 99%"}, {"frequency_cm-1": 200, "symmetry": "A″", "area_percent_of_strongest": "<1", "kinetic_energy_and_motion": "Se 98%"}, {"frequency_cm-1": 287, "symmetry": "A′", "area_percent_of_strongest": 16, "kinetic_energy_and_motion": "Mg 72%, Se 28%"}, {"frequency_cm-1": 294, "symmetry": "A″", "area_percent_of_strongest": 5, "kinetic_energy_and_motion": "Mg 76%, Se 24%"}, {"frequency_cm-1": 302, "symmetry": "A′", "area_percent_of_strongest": 8, "kinetic_energy_and_motion": "Mg 79%, Se 21%"}, {"frequency_cm-1": 306, "symmetry": "A″", "area_percent_of_strongest": 7, "kinetic_energy_and_motion": "Mg 78%, Se 21%"}, {"frequency_cm-1": 309, "symmetry": "A′", "area_percent_of_strongest": 7, "kinetic_energy_and_motion": "Mg 79%, Se 20%"}, {"frequency_cm-1": 310, "symmetry": "A″", "area_percent_of_strongest": 2, "kinetic_energy_and_motion": "Mg 79%, Se 20%"}, {"frequency_cm-1": 384, "symmetry": "A′", "area_percent_of_strongest": 33, "kinetic_energy_and_motion": "Be 92%; stretches Be–Se"}, {"frequency_cm-1": 406, "symmetry": "A″", "area_percent_of_strongest": 2, "kinetic_energy_and_motion": "Be 93%; stretches Be–Se"}, {"frequency_cm-1": 416, "symmetry": "A′", "area_percent_of_strongest": 10, "kinetic_energy_and_motion": "Be 94%; stretches Be–Se"}, {"frequency_cm-1": 418, "symmetry": "A″", "area_percent_of_strongest": 3, "kinetic_energy_and_motion": "Be 95%; stretches Be–Se"}, {"frequency_cm-1": 439, "symmetry": "A′", "area_percent_of_strongest": 38, "kinetic_energy_and_motion": "Be 91%; stretches Be–Se"}, {"frequency_cm-1": 461, "symmetry": "A″", "area_percent_of_strongest": 23, "kinetic_energy_and_motion": "Be 92%; stretches Be–Se"}, {"frequency_cm-1": 462, "symmetry": "A′", "area_percent_of_strongest": 24, "kinetic_energy_and_motion": "Be 92%; stretches Be–Se"}, {"frequency_cm-1": 473, "symmetry": "A″", "area_percent_of_strongest": 5, "kinetic_energy_and_motion": "Be 97%; stretches Be–Se"}, {"frequency_cm-1": 487, "symmetry": "A″", "area_percent_of_strongest": 8, "kinetic_energy_and_motion": "Be 95%; stretches Be–Se"}, {"frequency_cm-1": 491, "symmetry": "A′", "area_percent_of_strongest": 14, "kinetic_energy_and_motion": "Be 97%; stretches Be–Se"}, {"frequency_cm-1": 507, "symmetry": "A′", "area_percent_of_strongest": 20, "kinetic_energy_and_motion": "Be 97%; stretches Be–Se"}, {"frequency_cm-1": 507, "symmetry": "A″", "area_percent_of_strongest": 16, "kinetic_energy_and_motion": "Be 98%; stretches Be–Se"}], "optical_modes_by_where_symmetry_allows_them": {"Raman and infrared": "16A′ + 17A″"}, "mean_electronic_permittivity": 5.15}, "ground_state": {"method": "r²SCAN", "program": "dft", "energy_above_hull_meV_per_atom": 51, "magnetic_order": "none"}, "notes_on_the_results": {"notes": ["In the vibration at 181 cm⁻¹, with the largest move of an atom taken as 0.1 Å, the first-order changes of length include +0.02 to +0.04 Å for Be–Se (2.23 to 2.30 Å long, and changing most at 2.23) and −0.08 to −0.04 Å for Mg–Se (2.52 to 2.55 Å long, and changing most at 2.55).", "For the three strongest lines, the sites with at least 15% of the kinetic energy are: Se1 (48%) and Se3 (36%) in the A′ line at 181 cm⁻¹; Be1 (67%) and Be2 (24%) in the A′ line at 439 cm⁻¹; Be2 (87%) in the A′ line at 384 cm⁻¹. An element's sites are numbered in the structure's order.", "Polar modes are given at their transverse frequencies, with only the Raman area that is scattered within about 15 cm⁻¹ of those. Their longitudinal and oblique waves scatter at other frequencies, up to 533 cm⁻¹, and are left out of the lines, the total and the shares.", "A separate calculation of its harmonic spectrum, by frozen waves, found no imaginary mode at its own wavevectors."]}, "run_times": {"this_property": ["r²SCAN DFPT Γ-point phonons, permittivity and Born charges with their ground state (12 atoms, 36 k-points, further k-points of its own for the field's response): 35 s on 16 vCPUs (AMD EPYC).", "r²SCAN DFPT Raman tensors and χ⁽²⁾ with their ground state (12 atoms, 3×3×3 k-mesh, 5×5×5 k-mesh for the density and further k-points of its own for the field's response): 2.5 min on 16 vCPUs (AMD EPYC).", "Together these used 49 vCPU-minutes."]}}